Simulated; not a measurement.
{"formula": "LuTaO4", "space_group": "P2/c", "property": "electronic permittivity and Born charges", "method": {"name": "HSE06 perturbation theory, with the ions held, on the structure from r²SCAN", "program": "dft", "known_error": "In our tests of HSE06 on 19 crystals without moments, the electronic permittivity was typically 2% from the measured one, and at worst 35% too low."}, "notes": ["The indices and the reflectance, at normal incidence, hold well below the gap and above the vibrations, and the polarisability is by Clausius and Mossotti's relation. A single permittivity is a mean over directions, and the single index and the reflectance follow from the mean electronic permittivity. The principal indices are listed lowest first, and the birefringence is their spread.", "Tensors have x along a and y in the plane of a and b, and a Born tensor is that of the atom at its site's listed position, with a row for each direction of the field. An element's sites are numbered in the structure's order.", "The structure's stability wasn't tested in HSE06.", "The values leave out spin–orbit coupling.", "The remaining notes are on the crystal's structure and ground state.", "In a wide-gap oxide of Ti, V, Nb, Ta, Mo or W, the gap in r²SCAN is typically 0 to 15% below the measured edge of absorption, by our tests.", "With spin–orbit coupling a gap in r²SCAN is usually too narrow, so it needn't be nearer the real one than the gap without."], "values": {"electronic_permittivity": 4.15, "refractive_index": 2.04, "principal_refractive_indices": [2.013, 2.013, 2.087], "birefringence": 0.074, "reflectance_below_the_gap": 0.117, "electronic_polarisability_Å3_per_formula_unit": 8.73, "electronic_permittivity_tensor": [[4.27, 0, 0.14], [0, 4.05, 0], [0.14, 0, 4.14]], "born_charges_e": [{"site": "Lu", "mean": 4.13, "tensor": [[4.55, 0, 0.09], [0, 3.79, 0], [0.13, 0, 4.05]]}, {"site": "Ta", "mean": 5.59, "tensor": [[5.6, 0, 0.39], [0, 5.58, 0], [0.44, 0, 5.58]]}, {"site": "O1", "mean": -2.44, "tensor": [[-2.57, -1.02, -0.83], [-1.1, -2.56, -0.34], [-0.9, -0.3, -2.2]]}, {"site": "O2", "mean": -2.42, "tensor": [[-2.5, 0.03, 0.59], [-0.04, -2.12, -0.5], [0.62, -0.5, -2.62]]}]}, "measured": ["Measured: electronic permittivity 4.18 (M'-type fergusonite, P2/a, ceramic, 300 K, infrared reflectivity fit)."], "structure": {"cell": {"a": 5.054, "b": 5.428, "c": 5.232, "beta": 96.04}, "sites": [["Lu", "2e", 0, 0.2309, 0.25], ["Ta", "2f", 0.5, 0.6967, 0.25], ["O", "4g", 0.2476, 0.0833, 0.595], ["O", "4g", 0.267, 0.4326, -0.0008]], "relaxed_in": "r²SCAN", "starting_structure": "a calculated one from the Materials Project"}, "ground_state": {"method": "r²SCAN", "program": "dft", "energy_above_hull_meV_per_atom": 0, "magnetic_order": "none"}, "run_times": {"this_property": ["HSE06 single point (12 atoms, 3×3×3 k-mesh): 30 s on 16 vCPUs (AMD EPYC).", "HSE06 DFPT permittivity and Born charges with their ground state (12 atoms, 3×3×3 k-mesh, 6×6×6 k-mesh for the field's response in a reduced basis, 3×3×3 k-mesh for the exact exchange in that response): 14 min on 16 vCPUs (AMD EPYC).", "Together these used 3.7 vCPU-hours."]}}